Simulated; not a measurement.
{"material": "amorphous SiO₂/largely crystalline HfO₂ with an oxide layer of 75% Nb and 25% Lu", "family": "dipole layers between amorphous silica and largely crystalline hafnia", "design": {"dopant": "Lu", "codopant": "Nb", "share": 75}, "added_cations_1e14_per_cm2": {"Lu": 1.81, "Nb": 5.44}, "method": "Learned potentials made this structure. NEP89 quenched the two films, and PET-MAD relaxed them, and then, with every mass set to 25 u, melted the middle of the stack at 5000 K, held it at 3200 K for 4.5 ps, cooled it to 1400 K in 9 ps and then to 100 K, and relaxed it. r²SCAN at 500 eV (PAW, Γ point, dipole correction) then relaxed it for up to 12 steps, towards 0.12 eV/Å. Atoms tagged 0 stayed where the potentials put them, and those tagged 2 moved as one body. The undoped stacks' and crystalline oxides' values were calculated beforehand in the DFT code, with the same PAW files. A threshold shift is the vacuum step of a blank, which is the same stack with a layer of HfO₂, less this stack's.", "check_against_measurements": "This method missed its check: for six elements, differences between mean shifts were 0.32 V off, where 0.25 was allowed and predicting no change gives 0.44. That supports a large change's direction, and not its size. The other quantities are unchecked. No measured shift was compared for Lu. No measured shift was compared for Nb.", "limits": "There is no silicon channel, gate metal or fixed charge, and the layer was put at the interface by hand. The potentials have no explicit long-range electrostatics. PET-MAD's energies favour large dipoles more than r²SCAN's do, so it probably exaggerates differences between layers. The slab's free faces can set its gap. The melt's height is fixed by an assumed volume for each oxide, which the added thickness mostly repeats.", "note": "This is one small glass. Its step scatters from glass to glass by 0.6 to 1.2 V, depending on the layer, so only the mean of many is a prediction. A state's shares are as the DFT code divides it among the atoms, and another division would give other shares.", "zero_of_the_shifts": "The blank only adds HfO₂ to HfO₂, which should shift nothing, yet its vacuum step lies 0.26 ± 0.05 V from that of the stack with no layer, for an unknown cause. So the zero of these shifts is unsure by about that much, and those from the blank were mostly more negative than the measured ones. This layer's mean shift is negative from the blank and positive from the stack with no layer, so the calculation doesn't show which way it moves a threshold.", "threshold_shift_of_all_cells_V": {"mean": -0.07, "standard_error": 0.066, "cells": 128, "mean_from_the_stack_with_no_layer": 0.194}, "r2SCAN": {"vacuum_step_hafnia_less_silica_eV": -0.715, "slab_gap_eV": 3.314, "highest_filled_state_shares": {"O": 0.94, "Si": 0.0, "Hf": 0.04, "Lu": 0.02, "Nb": 0.0}, "lowest_empty_state_shares": {"O": 0.33, "Si": 0.01, "Hf": 0.03, "Lu": 0.0, "Nb": 0.62}, "threshold_shift_V": -0.674, "largest_force_left_eV_per_angstrom": 0.085, "dopants": {"Lu": {"effective_coordination_number": 4.8, "oxygen_bond_angstrom": 2.188, "share_of_its_oxygens_on_Si": 0.44, "share_of_its_oxygens_on_Hf": 0.56}, "Nb": {"effective_coordination_number": 4.91, "oxygen_bond_angstrom": 1.932, "share_of_its_oxygens_on_Si": 0.28, "share_of_its_oxygens_on_Hf": 0.56}}, "Si_O_Si_bridges": 42, "oxygens_on_one_Si": 12, "O_O_bonds": 0}, "structure_from_the_learned_potentials": {"cell_angstrom": [10.5, 10.5, 30.0], "elements": "O O O Si O O Si Si O O O O O O Si O O Si Si O O O Si O O Si Si Si Si O O O Si Si O O O O O O O O O Si O Si O O O O O O Si Si Si O Si O Si O Si O O Si O Si Si O O O O O O O Hf O O O Hf O O O Hf O O O O Hf Hf Hf O Hf Hf Hf O Hf Hf O Hf O Hf Hf O O O Hf Hf O O O O O Hf O O O Hf O O O Hf Hf O Hf O Hf Hf O O O O O O O O O Hf O O O O O O O Lu O O O Nb O O Nb O Nb O O O O O Nb O O Nb O O O O O Nb Lu", "tags": "00101011101100111000011000001111010101111000110011001100011111110000110021212221121112122211212111211121221221111212221222212111111222112222121211111111111111111111111111", "positions_angstrom": [[1.993, 1.491, 9.059], [4.124, 2.274, 7.662], [1.954, 9.733, 12.328], [9.264, 4.665, 6.138], [8.614, 9.67, 10.548], [5.684, 2.677, 5.631], [5.02, 10.096, 9.684], [4.104, 4.214, 15.813], [8.166, 1.653, 10.022], [8.797, 4.752, 7.693], [7.706, 6.76, 10.641], [0.883, 5.78, 9.922], [2.145, 7.383, 8.123], [10.11, 0.345, 8.815], [2.933, 3.412, 11.548], [10.056, 8.745, 12.503], [3.372, 3.481, 9.987], [0.971, 0.713, 8.052], [4.201, 2.12, 6.057], [4.209, 0.537, 5.694], [8.827, 8.846, 6.148], [3.026, 3.081, 16.229], [8.607, 0.229, 9.348], [0.707, 1.694, 6.769], [6.186, 9.282, 6.127], [2.077, 8.446, 6.89], [9.853, 7.606, 6.458], [4.667, 9.713, 6.515], [6.659, 2.188, 10.516], [4.358, 0.288, 13.192], [6.515, 2.972, 18.898], [6.514, 3.632, 9.712], [0.854, 7.152, 9.087], [8.378, 5.382, 11.223], [7.365, 2.613, 7.762], [4.103, 4.294, 12.278], [4.688, 10.034, 8.104], [3.706, 10.18, 10.612], [1.508, 6.964, 12.23], [0.853, 8.371, 10.203], [2.742, 1.86, 11.969], [10.065, 7.369, 8.084], [2.804, 2.816, 5.484], [7.881, 3.848, 8.679], [5.738, 1.016, 9.901], [8.893, 1.092, 14.381], [1.689, 9.894, 7.494], [1.978, 3.761, 7.76], [9.776, 5.589, 12.035], [5.456, 6.807, 11.904], [3.549, 8.567, 6.214], [7.71, 10.076, 8.151], [3.216, 0.261, 12.059], [0.837, 5.635, 11.553], [2.926, 2.761, 8.629], [8.186, 3.61, 5.465], [1.425, 3.113, 6.375], [5.893, 8.792, 10.175], [8.692, 9.523, 12.146], [7.342, 8.644, 12.455], [6.592, 7.81, 11.253], [7.319, 4.912, 12.422], [6.406, 2.286, 12.102], [1.024, 8.495, 11.83], [9.304, 6.249, 5.721], [7.235, 2.443, 6.139], [7.643, 9.903, 6.54], [7.726, 0.898, 5.849], [8.754, 4.366, 10.027], [3.238, 5.609, 15.471], [0.268, 4.088, 5.805], [0.856, 7.983, 5.906], [8.288, 4.801, 24.482], [9.4, 8.255, 20.89], [1.744, 3.048, 24.106], [9.356, 1.221, 20.916], [8.286, 1.302, 24.478], [0.272, 10.049, 22.721], [9.658, 8.298, 23.008], [4.098, 1.374, 20.917], [9.707, 9.088, 16.819], [0.27, 3.05, 22.719], [5.634, 8.084, 19.13], [1.335, 8.208, 14.874], [9.431, 4.834, 20.846], [2.995, 10.056, 22.523], [0.483, 9.991, 19.609], [1.744, 10.049, 24.109], [1.744, 6.548, 24.102], [6.995, 6.548, 24.11], [0.404, 5.602, 14.965], [2.687, 3.026, 20.423], [4.41, 8.301, 23.005], [2.402, 9.945, 20.434], [3.038, 8.301, 24.475], [8.002, 10.025, 20.361], [8.166, 6.557, 20.355], [4.228, 6.525, 18.929], [6.991, 3.048, 24.107], [9.377, 2.991, 19.11], [7.906, 2.985, 20.467], [0.118, 4.611, 19.008], [0.596, 1.3, 24.535], [1.453, 8.177, 17.303], [3.039, 4.798, 24.473], [9.658, 1.299, 23.007], [6.424, 6.333, 16.459], [5.847, 8.303, 24.535], [5.52, 3.048, 22.717], [6.73, 6.26, 18.571], [6.811, 1.232, 20.695], [8.077, 5.56, 15.685], [5.281, 1.35, 19.262], [2.997, 6.55, 22.519], [1.576, 7.946, 20.036], [5.523, 6.551, 22.72], [4.406, 1.298, 23.007], [0.597, 4.802, 24.532], [9.62, 6.37, 18.82], [8.246, 10.049, 22.524], [6.994, 10.049, 24.107], [9.656, 4.799, 23.008], [8.289, 8.299, 24.48], [5.39, 4.669, 19.204], [0.598, 8.296, 24.533], [2.895, 6.557, 20.43], [10.321, 8.28, 18.741], [3.986, 3.038, 18.898], [8.776, 0.532, 18.607], [1.501, 1.349, 20.676], [1.348, 2.871, 18.775], [8.245, 6.549, 22.524], [0.273, 6.548, 22.713], [5.846, 4.799, 24.532], [6.734, 8.067, 20.741], [1.66, 4.907, 20.318], [4.409, 4.799, 23.003], [5.844, 1.298, 24.533], [2.992, 3.045, 22.52], [3.037, 1.301, 24.483], [4.158, 4.735, 20.874], [8.242, 3.053, 22.523], [3.298, 0.2, 18.793], [5.525, 10.05, 22.714], [7.693, 9.897, 17.136], [5.68, 6.254, 14.551], [6.195, 10.043, 18.92], [7.504, 0.766, 15.196], [2.999, 1.338, 17.118], [6.162, 8.218, 16.93], [10.235, 0.369, 14.926], [9.488, 4.4, 15.327], [1.361, 5.627, 17.568], [5.561, 5.268, 13.002], [4.846, 1.2, 17.07], [5.062, 3.629, 14.595], [5.155, 4.779, 16.97], [2.633, 0.112, 15.774], [0.939, 0.739, 17.46], [0.062, 1.362, 19.168], [6.883, 4.818, 20.613], [1.573, 4.241, 11.904], [0.858, 9.676, 15.936], [9.964, 3.949, 16.931], [8.637, 0.464, 12.888], [9.11, 2.734, 14.376], [8.23, 8.544, 18.796], [4.049, 8.447, 20.698], [1.685, 6.564, 16.05], [5.744, 1.597, 13.942]]}, "structure_after_r2SCAN": {"cell_angstrom": [10.5, 10.5, 30.0], "elements": "O O O Si O O Si Si O O O O O O Si O O Si Si O O O Si O O Si Si Si Si O O O Si Si O O O O O O O O O Si O Si O O O O O O Si Si Si O Si O Si O Si O O Si O Si Si O O O O O O O Hf O O O Hf O O O Hf O O O O Hf Hf Hf O Hf Hf Hf O Hf Hf O Hf O Hf Hf O O O Hf Hf O O O O O Hf O O O Hf O O O Hf Hf O Hf O Hf Hf O O O O O O O O O Hf O O O O O O O Lu O O O Nb O O Nb O Nb O O O O O Nb O O Nb O O O O O Nb Lu", "tags": "00101011101100111000011000001111010101111000110011001100011111110000110021212221121112122211212111211121221221111212221222212111111222112222121211111111111111111111111111", "positions_angstrom": [[1.993, 1.491, 9.059], [4.124, 2.274, 7.662], [1.946, 9.604, 12.347], [9.264, 4.665, 6.138], [8.656, 9.475, 10.451], [5.684, 2.677, 5.631], [5.012, 9.964, 9.69], [4.209, 3.856, 15.615], [8.123, 1.516, 10.102], [8.797, 4.752, 7.693], [7.737, 6.56, 10.466], [0.917, 5.73, 9.829], [2.145, 7.383, 8.123], [10.11, 0.345, 8.815], [2.904, 3.253, 11.525], [10.047, 8.542, 12.472], [3.423, 3.415, 9.992], [0.971, 0.713, 8.052], [4.201, 2.12, 6.057], [4.209, 0.537, 5.694], [8.827, 8.846, 6.148], [3.12, 2.72, 15.979], [8.621, 0.15, 9.366], [0.707, 1.694, 6.769], [6.186, 9.282, 6.127], [2.077, 8.446, 6.89], [9.853, 7.606, 6.458], [4.667, 9.713, 6.515], [6.636, 2.12, 10.528], [4.424, 0.081, 13.05], [6.636, 2.494, 18.596], [6.534, 3.582, 9.727], [0.854, 7.152, 9.087], [8.478, 5.253, 11.136], [7.365, 2.613, 7.762], [3.99, 4.124, 12.34], [4.688, 10.034, 8.104], [3.648, 9.997, 10.548], [1.607, 6.83, 12.128], [0.853, 8.334, 10.211], [2.73, 1.692, 11.917], [10.065, 7.369, 8.084], [2.804, 2.816, 5.484], [7.881, 3.848, 8.679], [5.711, 0.883, 10.031], [8.957, 0.794, 14.216], [1.689, 9.894, 7.494], [1.978, 3.761, 7.76], [9.853, 5.554, 11.934], [5.514, 6.412, 11.733], [3.549, 8.567, 6.214], [7.71, 10.076, 8.151], [3.21, 0.101, 12.0], [0.902, 5.525, 11.451], [2.926, 2.761, 8.629], [8.186, 3.61, 5.465], [1.425, 3.113, 6.375], [5.85, 8.602, 10.13], [8.665, 9.25, 12.036], [7.341, 8.338, 12.331], [6.559, 7.519, 11.131], [7.526, 4.714, 12.342], [6.306, 2.378, 12.1], [1.046, 8.353, 11.837], [9.304, 6.249, 5.721], [7.235, 2.443, 6.139], [7.643, 9.903, 6.54], [7.726, 0.898, 5.849], [8.853, 4.187, 9.983], [3.407, 5.27, 15.283], [0.268, 4.088, 5.805], [0.856, 7.983, 5.906], [8.384, 4.303, 24.165], [9.512, 7.767, 20.577], [1.84, 2.55, 23.789], [9.464, 0.753, 20.6], [8.381, 0.803, 24.161], [0.368, 9.551, 22.404], [9.754, 7.8, 22.691], [4.195, 0.858, 20.589], [9.813, 8.624, 16.494], [0.366, 2.552, 22.402], [5.715, 7.626, 18.846], [1.446, 7.837, 14.614], [9.542, 4.319, 20.521], [3.091, 9.558, 22.206], [0.596, 9.51, 19.314], [1.84, 9.551, 23.792], [1.84, 6.049, 23.785], [7.091, 6.05, 23.793], [0.605, 5.228, 14.693], [2.8, 2.549, 20.109], [4.506, 7.803, 22.688], [2.524, 9.485, 20.116], [3.134, 7.803, 24.158], [8.11, 9.535, 20.058], [8.269, 6.082, 20.046], [4.335, 6.044, 18.63], [7.087, 2.55, 23.79], [9.497, 2.515, 18.758], [8.038, 2.5, 20.146], [0.235, 4.147, 18.69], [0.691, 0.802, 24.218], [1.609, 7.835, 17.027], [3.134, 4.3, 24.156], [9.754, 0.801, 22.69], [6.575, 5.901, 16.228], [5.943, 7.804, 24.218], [5.616, 2.55, 22.4], [6.844, 5.818, 18.325], [6.918, 0.746, 20.382], [8.282, 5.238, 15.5], [5.411, 0.875, 18.957], [3.093, 6.052, 22.202], [1.687, 7.463, 19.733], [5.619, 6.052, 22.403], [4.502, 0.8, 22.69], [0.693, 4.304, 24.215], [9.726, 5.895, 18.536], [8.342, 9.551, 22.207], [7.089, 9.551, 23.79], [9.752, 4.301, 22.69], [8.384, 7.801, 24.163], [5.515, 4.193, 18.925], [0.693, 7.798, 24.216], [2.994, 6.072, 20.117], [10.447, 7.802, 18.443], [4.106, 2.549, 18.589], [8.884, 0.053, 18.318], [1.604, 0.877, 20.366], [1.48, 2.39, 18.45], [8.341, 6.051, 22.207], [0.369, 6.05, 22.396], [5.942, 4.301, 24.215], [6.846, 7.617, 20.432], [1.777, 4.424, 19.991], [4.505, 4.301, 22.686], [5.94, 0.8, 24.216], [3.087, 2.546, 22.203], [3.133, 0.802, 24.166], [4.257, 4.243, 20.561], [8.338, 2.554, 22.206], [3.412, -0.245, 18.447], [5.62, 9.552, 22.397], [7.8, 9.435, 16.844], [5.826, 5.817, 14.34], [6.297, 9.576, 18.585], [7.631, 0.467, 15.12], [3.106, 0.946, 16.829], [6.26, 7.768, 16.657], [10.297, 0.022, 14.658], [9.652, 4.076, 15.034], [1.464, 5.275, 17.301], [5.691, 4.819, 12.819], [4.947, 0.795, 16.672], [5.19, 3.277, 14.429], [5.303, 4.342, 16.75], [2.684, -0.206, 15.442], [1.015, 0.279, 17.171], [0.174, 0.889, 18.868], [7.0, 4.327, 20.319], [1.517, 4.071, 11.776], [0.936, 9.31, 15.653], [10.154, 3.547, 16.608], [8.498, 0.198, 12.76], [9.181, 2.414, 14.128], [8.364, 8.072, 18.492], [4.157, 7.977, 20.378], [1.844, 6.226, 15.8], [5.831, 1.281, 13.913]]}, "run_times": ["melt and quench of 2 cells with the learned potential PET-MAD, 64 runs (170 atoms): 2,197 to 5,024 s each on 4 vCPUs (AMD EPYC, Intel Xeon).", "r²SCAN relaxation, 128 runs (170 atoms): 110 to 1,292 s each on 16 vCPUs (AMD EPYC, Intel Xeon).", "HSE06 single point, 4 runs (170 atoms): 473 to 808 s each on 16 vCPUs (AMD EPYC, Intel Xeon)."]}